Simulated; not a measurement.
{"formula": "NaCdVO4", "space_group": "Cmcm", "property": "dielectric response", "method": {"name": "r²SCAN perturbation theory, at 0 K", "program": "dft", "known_error": "In our tests against measurements, in r²SCAN, electronic permittivities under 5, in transition metals' compounds, were typically 10% off (4 crystals), and static ones under 20 were 4% off (85, mostly measured at room temperature)."}, "notes": ["The indices and the reflectance, at normal incidence, hold well below the gap and above the vibrations, and the polarisability is by Clausius and Mossotti's relation. A single permittivity is a mean over directions, and the single index and the reflectance follow from the mean electronic permittivity. The principal indices are listed lowest first, and the birefringence is their spread.", "Tensors have x along a and y in the plane of a and b, and a Born tensor is that of the atom at its site's listed position, with a row for each direction of the field. An element's sites are numbered in the structure's order.", "The listed frequencies are harmonic, at Γ and transverse, with each degenerate set given once. Stability away from Γ wasn't calculated.", "The remaining notes are on the crystal's structure and ground state.", "In a chromate or an alkali metal's vanadate, the gap in r²SCAN can be too wide, as four were by 15 to 23% in our tests."], "caution": "The crystal's structure or ground state is in some doubt; see the notes after the results.", "structure": {"cell": {"a": 5.828, "b": 9.129, "c": 7.034}, "sites": [["Na", "4c", 0, 0.3174, 0.25], ["Cd", "4a", 0, 0, 0], ["V", "4c", 0, 0.6498, 0.25], ["O", "8f", 0, 0.2423, 0.5562], ["O", "8g", 0.242, 0.5373, 0.25]], "relaxed_in": "r²SCAN", "starting_structure": "a calculated one from the Materials Project"}, "values": {"static_permittivity": 14.1, "electronic_permittivity": 3.63, "ionic_permittivity": 10.5, "refractive_index": 1.91, "principal_refractive_indices": [1.867, 1.922, 1.926], "birefringence": 0.06, "reflectance_below_the_gap": 0.097, "electronic_polarisability_Å3_per_formula_unit": 10.4, "static_permittivity_tensor": [[26.5, 0, 0], [0, 8.6, 0], [0, 0, 7.26]], "electronic_permittivity_tensor": [[3.71, 0, 0], [0, 3.69, 0], [0, 0, 3.49]], "born_charges_e": [{"site": "Na", "mean": 1.12, "tensor": [[1.07, 0, 0], [0, 1.12, 0], [0, 0, 1.18]]}, {"site": "Cd", "mean": 2.7, "tensor": [[2.78, 0, 0], [0, 2.76, 0.69], [0, -0.53, 2.54]]}, {"site": "V", "mean": 3.51, "tensor": [[3.66, 0, 0], [0, 3.67, 0], [0, 0, 3.2]]}, {"site": "O1", "mean": -1.68, "tensor": [[-0.81, 0, 0], [0, -2.0, -1.11], [0, -1.24, -2.23]]}, {"site": "O2", "mean": -1.98, "tensor": [[-2.95, 1.26, 0], [1.2, -1.77, 0], [0, 0, -1.23]]}], "infrared_active_frequencies_cm-1": [59, 99, 124, 136, 161, 185, 193, 208, 248, 310, 337, 376, 392, 416, 736, 779, 848, 900], "permittivity_that_each_adds": [6.1, 0.19, 0.07, 0.2, 0.37, 0.98, 0.0, 0.85, 0.55, 0.0, 0.0, 0.0, 0.07, 0.08, 0.46, 0.24, 0.25, 0.1], "other_optical_frequencies_cm-1": [76, 77, 88, 144, 149, 160, 162, 195, 198, 268, 333, 339, 348, 349, 370, 379, 416, 713, 773, 886, 892], "highest_polar_longitudinal_frequency_cm-1": 960}, "ground_state": {"method": "r²SCAN", "program": "dft", "energy_above_hull_meV_per_atom": 0, "magnetic_order": "none"}, "notes_on_the_results": {"notes": ["Of the 10.5 that the ions add to the mean permittivity, 6.10 comes from the vibration at 59 cm⁻¹ (kinetic energy 47% Na and 47% O), 0.98 from that at 185 cm⁻¹ (65% O and 26% Cd) and 0.85 from that at 208 cm⁻¹ (36% Cd, 31% O, 20% V and 13% Na). The polar vibrations' mean frequency, weighted by what each adds and taken over inverse squares, is 75 cm⁻¹.", "The lowest optical vibration's kinetic energy is 47% Na and 47% O, and the highest one's 89% O and 11% V.", "The structure's symmetry forbids piezoelectricity.", "The remaining notes are on the crystal's structure and ground state.", "Learned potentials relaxed some other structures of this formula and put them higher, and DFT didn't calculate them, so one may still be lower."]}, "run_times": {"this_property": ["r²SCAN DFPT Γ-point phonons, permittivity and Born charges with their ground state (14 atoms, 48 k-points, further k-points of its own for the field's response): 21 s on 16 vCPUs (Intel Xeon)."]}}